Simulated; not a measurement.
{"formula": "Sb2S3", "space_group": "Pnma", "property": "the optical frequencies, with the atoms that move in each", "method": {"name": "lattice dynamics at Γ, starting from the crystal as relaxed in HSEsol", "program": "our DFT code", "run_in": "HSEsol", "as_run": ["Our DFT code calculated the vibrations at Γ by perturbation theory in HSEsol, for the relaxed crystal. The force constants come from a coarser k-mesh than usual, and are corrected by the change that r²SCAN shows between the two."], "in_general": "The harmonic frequencies at the zone centre of the primitive cell are calculated in the ground state's own method and magnetic order, for a metal or an insulator. They leave out the longitudinal shift, anharmonicity and the rest of the zone, so they can't show that a crystal is stable. Against 15 or more crystals' measurements, r²SCAN's and HSE06's highest frequency was typically 2 or 3% off, more if soft. Our DFT code gives the force constants, or VASP the forces on displaced atoms, from which our own scripts take them. The scripts impose the crystal's symmetry and the acoustic sum rule, and find the modes."}, "notes": ["Our DFT code calculated the vibrations at Γ by perturbation theory in HSEsol, for the relaxed crystal. The force constants come from a coarser k-mesh than usual, and are corrected by the change that r²SCAN shows between the two."], "structure": {"cell": {"a": 11.452, "b": 3.801, "c": 11.118}, "sites": [["Sb", "4c", 0.0308, 0.25, 0.1742], ["Sb", "4c", 0.3526, 0.25, 0.9669], ["S", "4c", 0.0474, 0.25, 0.6225], ["S", "4c", 0.2039, 0.25, 0.3112], ["S", "4c", 0.3749, 0.25, 0.5609]], "relaxed_in": "HSEsol", "starting_structure": "a measured one from the Crystallography Open Database"}, "values": {"lowest_optical_vibration_at_Γ_in_cm⁻¹": 24, "highest_vibration_at_Γ_without_the_longitudinal_shift_in_cm⁻¹": 357}, "notes_on_the_results": {"notes": ["Optical vibrations at Γ in cm⁻¹, each with the element that has the largest share of its kinetic energy: 24 (86% Sb), 31 (71% Sb), 33 (98% Sb), 35 (98% Sb), 43 (74% Sb), 44 (89% Sb), 46 (85% Sb), 51 (86% Sb), 52 (85% Sb), 62 (71% Sb), 64 (88% Sb), 65 (89% Sb), 71 (75% Sb), 74 (82% Sb), 83 (65% Sb), 89 (79% Sb), 93 (60% Sb), 106 (84% Sb), 116 (72% S), 117 (83% Sb), 124 (83% S), 124 (85% Sb), 127 (58% S), 130 (80% Sb), 131 (68% S), 156 (95% S), 159 (91% S), 194 (100% S), 196 (97% S), 199 (97% S), 199 (99% S), 210 (94% S), 213 (95% S), 215 (85% S), 215 (86% S), 217 (99% S), 218 (100% S), 236 (89% S), 238 (89% S), 245 (92% S), 246 (93% S), 255 (81% S), 257 (81% S), 264 (85% S), 266 (86% S), 280 (87% S), 284 (88% S), 296 (83% S), 310 (81% S), 314 (89% S), 317 (86% S), 325 (89% S), 326 (83% S), 328 (85% S), 328 (84% S), 346 (79% S), 357 (79% S). In a polar crystal these are the transverse frequencies.", "Each element's frequency in cm⁻¹, if one of its atoms moved in every primitive cell, all in step, with the other atoms held, as a root mean square over sites and directions: Sb 129 and S 235. That leaves out the forces between an atom and its own copies, the nearest 3.8 Å away, so an atom that moved alone could be far faster. The root mean square of all the frequencies at Γ, with the three acoustic ones as zero, is 199 cm⁻¹."]}, "run_times": {"this_calculation": ["Our DFT code, HSEsol DFPT Γ-point phonons with their ground state (20 atoms, 12 k-points): 39 min on 32 vCPUs (Intel Xeon).", "Our DFT code, r²SCAN DFPT Γ-point phonons with their ground state, 2 runs (20 atoms): 3.3 min (12 k-points) and 7.0 min (32 k-points) on 16 vCPUs (AMD EPYC).", "Together these used 24 vCPU-hours."]}}